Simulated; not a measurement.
{"series": "Cd on Al in InAlP₂", "what_changes": "the dopant's concentration, and with it the shape of its ordered array", "about": "These values are gathered from the members' own records, and the series may have further members that aren't given here. A pair of members is compared in the methods that have both. The methods disagree on it if two put it in opposite orders, each by more than any stated margin, and it's otherwise too close to tell if one is within that margin. Signs are counted likewise. A percentage is null where the mean size is within the margin. Agreement between methods doesn't show that they're right.", "quantities": [{"quantity": "free electrons for each dopant, with holes negative", "methods_and_checks": ["Plane-wave PAW calculations in VASP 6.6.1 (our patched build) of ordered supercells with the undoped lattice, on r²SCAN's structures (with rVV10 in a layered host), with no spin–orbit coupling. Our own script unfolds their bands onto the host's."], "members": [{"member": "3.12% of the Al sites (3.4×10²⁰ cm⁻³)", "note": "In TASK the conduction edge is another state than in the other methods.", "r²SCAN": -1.0, "TASK": -1.0, "LAK": -1.0}, {"member": "6.25% of the Al sites (6.8×10²⁰ cm⁻³)", "note": "In TASK the conduction edge is another state than in the other methods. In LAK it mixes so much with the band that its mass is rough.", "HSE06": -1.0, "r²SCAN": -1.0, "TASK": -1.0, "LAK": -1.0}, {"member": "12.5% of the Al sites (1.4×10²¹ cm⁻³)", "note": "In TASK the conduction edge is another state than in the other methods. In HSE06, r²SCAN, TASK and LAK it mixes so much with the band that its mass is rough.", "HSE06": -1.0, "r²SCAN": -1.0, "TASK": -1.0, "LAK": -1.0}], "agreement": {"margin": 0.15, "all methods": {"on_each_member's_sign": {"agree": 3, "disagree": 0}, "on_each_pair's_order": {"agree": 0, "disagree": 0, "too_close_to_tell": 3}}, "TASK against r²SCAN": {"on_each_member's_sign": {"agree": 3, "disagree": 0}, "on_each_pair's_order": {"agree": 0, "disagree": 0, "too_close_to_tell": 3}, "mean_difference": 0.0, "mean_absolute_difference_as_percent_of_the_mean_size": 0.0, "mean_absolute_difference_in_changes_between_members_as_percent_of_their_mean_size": null}, "LAK against r²SCAN": {"on_each_member's_sign": {"agree": 3, "disagree": 0}, "on_each_pair's_order": {"agree": 0, "disagree": 0, "too_close_to_tell": 3}, "mean_difference": 0.0, "mean_absolute_difference_as_percent_of_the_mean_size": 0.0, "mean_absolute_difference_in_changes_between_members_as_percent_of_their_mean_size": null}, "HSE06 against r²SCAN": {"on_each_member's_sign": {"agree": 2, "disagree": 0}, "on_each_pair's_order": {"agree": 0, "disagree": 0, "too_close_to_tell": 1}, "mean_difference": 0.0, "mean_absolute_difference_as_percent_of_the_mean_size": 0.0, "mean_absolute_difference_in_changes_between_members_as_percent_of_their_mean_size": null}}}, {"quantity": "the change in the gap between the host's band edges, at the undoped lattice, in eV", "methods_and_checks": ["Plane-wave PAW calculations in VASP 6.6.1 (our patched build) of ordered supercells with the undoped lattice, on r²SCAN's structures (with rVV10 in a layered host), with no spin–orbit coupling. Our own script unfolds their bands onto the host's. None of these functionals has the carriers' dynamical screening, which narrows a real doped crystal's gap, and only the hybrid has part of their exchange. The gap's narrowing by carriers missed our check: for Si in β-Ga₂O₃ and Zn in GaAs, HSE06 gave only about 12% of that inferred from measurements, and the meta-GGAs about 5%. For 11 isovalent dopants in tetrahedral hosts and In₂O₃, HSE06's change of gap, with the lattice free, always had the measured sign, and a median error of 0.02 eV, or 18% (15 to 34% in the meta-GGAs). It missed our check on the differences between one host's dopants. The array's shape matters. For 147 dopants in two shapes of cell, scaled to one concentration, r²SCAN's change of gap differed by a median of 0.012 eV (28% of it), and for one in ten by over 0.04 eV, or more than its own size. The edges are the host's own, at Γ and at M, and each is the mean of any states that the dopant splits, at one k-point of the cell. Its own states, a split-off one or another valley may lie further into the gap."], "members": [{"member": "3.12% of the Al sites (3.4×10²⁰ cm⁻³)", "note": "In TASK the conduction edge is another state than in the other methods.", "r²SCAN": -0.032, "TASK": -0.035, "LAK": -0.037}, {"member": "6.25% of the Al sites (6.8×10²⁰ cm⁻³)", "note": "In TASK the conduction edge is another state than in the other methods. In LAK it mixes so much with the band that its mass is rough.", "HSE06": -0.042, "r²SCAN": -0.011, "TASK": -0.006, "LAK": -0.019}, {"member": "12.5% of the Al sites (1.4×10²¹ cm⁻³)", "note": "In TASK the conduction edge is another state than in the other methods. In HSE06, r²SCAN, TASK and LAK it mixes so much with the band that its mass is rough.", "HSE06": -0.014, "r²SCAN": -0.009, "TASK": 0.027, "LAK": -0.021}], "agreement": {"margin": 0.01, "all methods": {"on_each_member's_sign": {"agree": 1, "disagree": 1, "too_close_to_tell": 1}, "on_each_pair's_order": {"agree": 2, "disagree": 0, "too_close_to_tell": 1}}, "TASK against r²SCAN": {"on_each_member's_sign": {"agree": 1, "disagree": 0, "too_close_to_tell": 2}, "on_each_pair's_order": {"agree": 2, "disagree": 0, "too_close_to_tell": 1}, "mean_difference": 0.0127, "mean_absolute_difference_as_percent_of_the_mean_size": 84.6, "mean_absolute_difference_in_changes_between_members_as_percent_of_their_mean_size": 169.6}, "LAK against r²SCAN": {"on_each_member's_sign": {"agree": 2, "disagree": 0, "too_close_to_tell": 1}, "on_each_pair's_order": {"agree": 2, "disagree": 0, "too_close_to_tell": 1}, "mean_difference": -0.00833, "mean_absolute_difference_as_percent_of_the_mean_size": 48.1, "mean_absolute_difference_in_changes_between_members_as_percent_of_their_mean_size": 30.4}, "HSE06 against r²SCAN": {"on_each_member's_sign": {"agree": 1, "disagree": 0, "too_close_to_tell": 1}, "on_each_pair's_order": {"agree": 0, "disagree": 0, "too_close_to_tell": 1}, "mean_difference": -0.018, "mean_absolute_difference_as_percent_of_the_mean_size": null, "mean_absolute_difference_in_changes_between_members_as_percent_of_their_mean_size": null}}}, {"quantity": "the change in the gap once the lattice is free, in eV", "methods_and_checks": ["Plane-wave PAW calculations in VASP 6.6.1 (our patched build) of ordered supercells with the undoped lattice, on r²SCAN's structures (with rVV10 in a layered host), with no spin–orbit coupling. Our own script unfolds their bands onto the host's. None of these functionals has the carriers' dynamical screening, which narrows a real doped crystal's gap, and only the hybrid has part of their exchange. The gap's narrowing by carriers missed our check: for Si in β-Ga₂O₃ and Zn in GaAs, HSE06 gave only about 12% of that inferred from measurements, and the meta-GGAs about 5%. For 11 isovalent dopants in tetrahedral hosts and In₂O₃, HSE06's change of gap, with the lattice free, always had the measured sign, and a median error of 0.02 eV, or 18% (15 to 34% in the meta-GGAs). It missed our check on the differences between one host's dopants. The array's shape matters. For 147 dopants in two shapes of cell, scaled to one concentration, r²SCAN's change of gap differed by a median of 0.012 eV (28% of it), and for one in ten by over 0.04 eV, or more than its own size. The edges are the host's own, at Γ and at M, and each is the mean of any states that the dopant splits, at one k-point of the cell. Its own states, a split-off one or another valley may lie further into the gap. To that is added the undoped host's change of gap, in r²SCAN, under the strain that would free the doped cell."], "members": [{"member": "3.12% of the Al sites (3.4×10²⁰ cm⁻³)", "note": "In TASK the conduction edge is another state than in the other methods.", "r²SCAN": -0.027, "LAK": -0.031}, {"member": "6.25% of the Al sites (6.8×10²⁰ cm⁻³)", "note": "In TASK the conduction edge is another state than in the other methods. In LAK it mixes so much with the band that its mass is rough.", "HSE06": -0.031, "r²SCAN": -0.001, "LAK": -0.009}, {"member": "12.5% of the Al sites (1.4×10²¹ cm⁻³)", "note": "In TASK the conduction edge is another state than in the other methods. In HSE06, r²SCAN, TASK and LAK it mixes so much with the band that its mass is rough.", "HSE06": 0.019, "r²SCAN": 0.024, "LAK": 0.012}], "agreement": {"margin": 0.01, "all methods": {"on_each_member's_sign": {"agree": 2, "disagree": 0, "too_close_to_tell": 1}, "on_each_pair's_order": {"agree": 3, "disagree": 0}}, "LAK against r²SCAN": {"on_each_member's_sign": {"agree": 2, "disagree": 0, "too_close_to_tell": 1}, "on_each_pair's_order": {"agree": 3, "disagree": 0}, "mean_difference": -0.008, "mean_absolute_difference_as_percent_of_the_mean_size": 46.2, "mean_absolute_difference_in_changes_between_members_as_percent_of_their_mean_size": 15.7}, "HSE06 against r²SCAN": {"on_each_member's_sign": {"agree": 1, "disagree": 0, "too_close_to_tell": 1}, "on_each_pair's_order": {"agree": 1, "disagree": 0}, "mean_difference": -0.0175, "mean_absolute_difference_as_percent_of_the_mean_size": 140.0, "mean_absolute_difference_in_changes_between_members_as_percent_of_their_mean_size": 100.0}}}, {"quantity": "the Fermi level's depth into the valence band, in eV", "methods_and_checks": ["Plane-wave PAW calculations in VASP 6.6.1 (our patched build) of ordered supercells with the undoped lattice, on r²SCAN's structures (with rVV10 in a layered host), with no spin–orbit coupling. Our own script unfolds their bands onto the host's. The rise of the absorption edge, or of the Fermi level over the valence edge, missed our check: for 10 donors in oxides and GaN, HSE06's was always above the measured one, by a median of 0.24 eV, or 82%, and the meta-GGAs' by 0.23 to 0.29 eV. It had the right order in 39 of the 41 pairs of one lab's samples that differ by over 0.05 eV. Between two shapes of cell, for 120 donors and acceptors in r²SCAN, the dopant's effect on the Fermi level differed by a median of 0.006 eV (2% of its depth), and for one in ten by over 0.04 eV (9%). Its effect on the mass differed by under 4% of the mass for nine in ten."], "members": [{"member": "3.12% of the Al sites (3.4×10²⁰ cm⁻³)", "note": "In TASK the conduction edge is another state than in the other methods.", "r²SCAN": 0.129, "TASK": 0.131, "LAK": 0.118}, {"member": "6.25% of the Al sites (6.8×10²⁰ cm⁻³)", "note": "In TASK the conduction edge is another state than in the other methods. In LAK it mixes so much with the band that its mass is rough.", "HSE06": 0.182, "r²SCAN": 0.165, "TASK": 0.167, "LAK": 0.148}, {"member": "12.5% of the Al sites (1.4×10²¹ cm⁻³)", "note": "In TASK the conduction edge is another state than in the other methods. In HSE06, r²SCAN, TASK and LAK it mixes so much with the band that its mass is rough.", "HSE06": 0.214, "r²SCAN": 0.218, "TASK": 0.221, "LAK": 0.199}], "agreement": {"margin": 0.03, "all methods": {"on_each_member's_sign": {"agree": 3, "disagree": 0}, "on_each_pair's_order": {"agree": 2, "disagree": 0, "too_close_to_tell": 1}}, "TASK against r²SCAN": {"on_each_member's_sign": {"agree": 3, "disagree": 0}, "on_each_pair's_order": {"agree": 3, "disagree": 0}, "mean_difference": 0.00233, "mean_absolute_difference_as_percent_of_the_mean_size": 1.4, "mean_absolute_difference_in_changes_between_members_as_percent_of_their_mean_size": 1.1}, "LAK against r²SCAN": {"on_each_member's_sign": {"agree": 3, "disagree": 0}, "on_each_pair's_order": {"agree": 2, "disagree": 0, "too_close_to_tell": 1}, "mean_difference": -0.0157, "mean_absolute_difference_as_percent_of_the_mean_size": 9.2, "mean_absolute_difference_in_changes_between_members_as_percent_of_their_mean_size": 9.0}, "HSE06 against r²SCAN": {"on_each_member's_sign": {"agree": 2, "disagree": 0}, "on_each_pair's_order": {"agree": 1, "disagree": 0}, "mean_difference": 0.0065, "mean_absolute_difference_as_percent_of_the_mean_size": 5.5, "mean_absolute_difference_in_changes_between_members_as_percent_of_their_mean_size": 39.6}}}, {"quantity": "the holes' optical mass, in free electron masses", "methods_and_checks": ["Plane-wave PAW calculations in VASP 6.6.1 (our patched build) of ordered supercells with the undoped lattice, on r²SCAN's structures (with rVV10 in a layered host), with no spin–orbit coupling. Our own script unfolds their bands onto the host's. The masses missed our check against measured plasma energies: for 10 pairs of host and dopant, HSE06's median error was 32%, and the meta-GGAs' 19 to 34%. In HSE06, Mo in In₂O₃ got no mass, and counts as a miss. P in Ge was within 1%, Sn in In₂O₃ about 10% too light, C in GaAs 45% too heavy, and Nb in SrTiO₃ 65% too light. Two labs' masses for Al in ZnO themselves differ by a factor of 1.8. Between two shapes of cell, for 120 donors and acceptors in r²SCAN, the dopant's effect on the Fermi level differed by a median of 0.006 eV (2% of its depth), and for one in ten by over 0.04 eV (9%). Its effect on the mass differed by under 4% of the mass for nine in ten."], "members": [{"member": "3.12% of the Al sites (3.4×10²⁰ cm⁻³)", "note": "In TASK the conduction edge is another state than in the other methods.", "r²SCAN": 0.613, "TASK": 0.61, "LAK": 0.673}, {"member": "6.25% of the Al sites (6.8×10²⁰ cm⁻³)", "note": "In TASK the conduction edge is another state than in the other methods. In LAK it mixes so much with the band that its mass is rough.", "HSE06": 0.66, "r²SCAN": 0.708, "TASK": 0.697, "LAK": 0.767}, {"member": "12.5% of the Al sites (1.4×10²¹ cm⁻³)", "note": "In TASK the conduction edge is another state than in the other methods. In HSE06, r²SCAN, TASK and LAK it mixes so much with the band that its mass is rough.", "HSE06": 0.633, "r²SCAN": 0.669, "TASK": 0.655, "LAK": 0.71}], "agreement": {"margin": 0.05, "all methods": {"on_each_member's_sign": {"agree": 3, "disagree": 0}, "on_each_pair's_order": {"agree": 1, "disagree": 0, "too_close_to_tell": 2}}, "TASK against r²SCAN": {"on_each_member's_sign": {"agree": 3, "disagree": 0}, "on_each_pair's_order": {"agree": 1, "disagree": 0, "too_close_to_tell": 2}, "mean_difference": -0.00933, "mean_absolute_difference_as_percent_of_the_mean_size": 1.4, "mean_absolute_difference_in_changes_between_members_as_percent_of_their_mean_size": 11.6}, "LAK against r²SCAN": {"on_each_member's_sign": {"agree": 3, "disagree": 0}, "on_each_pair's_order": {"agree": 1, "disagree": 0, "too_close_to_tell": 2}, "mean_difference": 0.0533, "mean_absolute_difference_as_percent_of_the_mean_size": 8.0, "mean_absolute_difference_in_changes_between_members_as_percent_of_their_mean_size": 20.0}, "HSE06 against r²SCAN": {"on_each_member's_sign": {"agree": 2, "disagree": 0}, "on_each_pair's_order": {"agree": 0, "disagree": 0, "too_close_to_tell": 1}, "mean_difference": -0.042, "mean_absolute_difference_as_percent_of_the_mean_size": 6.1, "mean_absolute_difference_in_changes_between_members_as_percent_of_their_mean_size": null}}}, {"quantity": "the holes' optical mass over that of the undoped host's rigid bands with as many, less one, in %", "methods_and_checks": ["Plane-wave PAW calculations in VASP 6.6.1 (our patched build) of ordered supercells with the undoped lattice, on r²SCAN's structures (with rVV10 in a layered host), with no spin–orbit coupling. Our own script unfolds their bands onto the host's. Between two shapes of cell, for 120 donors and acceptors in r²SCAN, the dopant's effect on the Fermi level differed by a median of 0.006 eV (2% of its depth), and for one in ten by over 0.04 eV (9%). Its effect on the mass differed by under 4% of the mass for nine in ten."], "members": [{"member": "3.12% of the Al sites (3.4×10²⁰ cm⁻³)", "note": "In TASK the conduction edge is another state than in the other methods.", "r²SCAN": 5.0, "TASK": 6.0, "LAK": 7.0}, {"member": "6.25% of the Al sites (6.8×10²⁰ cm⁻³)", "note": "In TASK the conduction edge is another state than in the other methods. In LAK it mixes so much with the band that its mass is rough.", "HSE06": 5.0, "r²SCAN": 8.0, "TASK": 9.0, "LAK": 10.0}, {"member": "12.5% of the Al sites (1.4×10²¹ cm⁻³)", "note": "In TASK the conduction edge is another state than in the other methods. In HSE06, r²SCAN, TASK and LAK it mixes so much with the band that its mass is rough.", "HSE06": -4.0, "r²SCAN": -3.0, "TASK": -2.0, "LAK": -2.0}], "agreement": {"margin": 8.0, "all methods": {"on_each_member's_sign": {"agree": 0, "disagree": 0, "too_close_to_tell": 3}, "on_each_pair's_order": {"agree": 1, "disagree": 0, "too_close_to_tell": 2}}, "TASK against r²SCAN": {"on_each_member's_sign": {"agree": 0, "disagree": 0, "too_close_to_tell": 3}, "on_each_pair's_order": {"agree": 1, "disagree": 0, "too_close_to_tell": 2}, "mean_difference": 1.0, "mean_absolute_difference_as_percent_of_the_mean_size": null, "mean_absolute_difference_in_changes_between_members_as_percent_of_their_mean_size": null}, "LAK against r²SCAN": {"on_each_member's_sign": {"agree": 0, "disagree": 0, "too_close_to_tell": 3}, "on_each_pair's_order": {"agree": 1, "disagree": 0, "too_close_to_tell": 2}, "mean_difference": 1.67, "mean_absolute_difference_as_percent_of_the_mean_size": null, "mean_absolute_difference_in_changes_between_members_as_percent_of_their_mean_size": null}, "HSE06 against r²SCAN": {"on_each_member's_sign": {"agree": 0, "disagree": 0, "too_close_to_tell": 2}, "on_each_pair's_order": {"agree": 1, "disagree": 0}, "mean_difference": -2.0, "mean_absolute_difference_as_percent_of_the_mean_size": null, "mean_absolute_difference_in_changes_between_members_as_percent_of_their_mean_size": 18.2}}}, {"quantity": "the lattice's mean linear strain over the dopants' density, in Å³", "methods_and_checks": ["r²SCAN in VASP 6.6.1 (our patched build): the stress of an ordered supercell, relaxed at the undoped lattice, over the host's stiffness. Against measured lattices, for 17 dopants in Si, Ge, diamond, GaAs, GaSb and two oxides, the median error in the strain over the dopants' density was 0.25 Å³, or 9%, with every sign right, which passed our check. In those oxides, Nb's in SrTiO₃ was 1% too large, and Sn's in In₂O₃ 37% too small. It has no layered host."], "members": [{"member": "3.12% of the Al sites (3.4×10²⁰ cm⁻³)", "note": "In TASK the conduction edge is another state than in the other methods.", "r²SCAN": 3.37}, {"member": "6.25% of the Al sites (6.8×10²⁰ cm⁻³)", "note": "In TASK the conduction edge is another state than in the other methods. In LAK it mixes so much with the band that its mass is rough.", "r²SCAN": 3.31}, {"member": "12.5% of the Al sites (1.4×10²¹ cm⁻³)", "note": "In TASK the conduction edge is another state than in the other methods. In HSE06, r²SCAN, TASK and LAK it mixes so much with the band that its mass is rough.", "r²SCAN": 3.26}]}]}